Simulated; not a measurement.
{"formula": "KScMo2O8", "space_group": "P-3m1", "property": "infrared spectrum", "method": {"name": "r²SCAN, from the harmonic vibrations at Γ and the Born charges", "program": "dft", "known_error": "In our tests of r²SCAN on 200 measured infrared and Raman lines of 41 crystals, half of the frequencies were within 1.6% and nine in ten within 7%, soft ones worst, but no intensity was compared with a measurement."}, "notes": ["By symmetry, the optical modes are 4A1g + 5Eg, seen in Raman spectra alone; 5A2u + 6Eu, seen in infrared spectra alone; and A1u + A2g, seen in neither.", "Only a few kinds of bond are examined in naming a mode's motion, so it may also stretch others.", "The lines are at their harmonic, transverse frequencies. Stability away from Γ wasn't calculated. Intensities are areas, averaged over directions and for a mole of the formula as it's written. A relative one has the largest as 100, and is null where symmetry forbids the line. Brackets give the direction of the field that is absorbed. Only the main shares of the kinetic energy are given.", "The remaining notes are on the crystal's structure and ground state.", "In a wide-gap oxide of Ti, V, Nb, Ta, Mo or W, the gap in r²SCAN is typically 0 to 15% below the measured edge of absorption, by our tests."], "values": {"infrared_active_lines": 11, "strongest_line_cm-1": 794, "its_intensity_km_per_mol": 6669, "total_intensity_km_per_mol": 11677, "highest_polar_longitudinal_frequency_cm-1": 976, "lines": [{"frequency_cm-1": 51, "symmetry": "A2g", "relative_intensity": null, "raman_active": false, "kinetic_energy": "O 100%", "motion": "turns MoO₄ groups"}, {"frequency_cm-1": 57, "symmetry": "Eu (⊥ c)", "relative_intensity": 0, "raman_active": false, "kinetic_energy": "K 67%, O 28%"}, {"frequency_cm-1": 68, "symmetry": "Eg", "relative_intensity": null, "raman_active": true, "kinetic_energy": "O 74%, Mo 26%"}, {"frequency_cm-1": 111, "symmetry": "A1u", "relative_intensity": null, "raman_active": false, "kinetic_energy": "O 100%", "motion": "turns MoO₄ groups"}, {"frequency_cm-1": 134, "symmetry": "Eu (⊥ c)", "relative_intensity": 0, "raman_active": false, "kinetic_energy": "O 74%, K 23%", "motion": "turns MoO₄ groups"}, {"frequency_cm-1": 150, "symmetry": "Eg", "relative_intensity": null, "raman_active": true, "kinetic_energy": "O 71%, Mo 29%"}, {"frequency_cm-1": 153, "symmetry": "A1g", "relative_intensity": null, "raman_active": true, "kinetic_energy": "Mo 75%, O 25%", "motion": "shifts MoO₄ groups"}, {"frequency_cm-1": 156, "symmetry": "A2u (∥ c)", "relative_intensity": 1, "raman_active": false, "kinetic_energy": "K 87%"}, {"frequency_cm-1": 254, "symmetry": "Eu (⊥ c)", "relative_intensity": 25, "raman_active": false, "kinetic_energy": "Sc 70%, O 28%"}, {"frequency_cm-1": 286, "symmetry": "A2u (∥ c)", "relative_intensity": 0, "raman_active": false, "kinetic_energy": "O 39%, Sc 36%, Mo 23%", "motion": "bends MoO₄ groups"}, {"frequency_cm-1": 300, "symmetry": "Eu (⊥ c)", "relative_intensity": 5, "raman_active": false, "kinetic_energy": "O 93%", "motion": "bends MoO₄ groups"}, {"frequency_cm-1": 329, "symmetry": "Eg", "relative_intensity": null, "raman_active": true, "kinetic_energy": "O 97%", "motion": "bends MoO₄ groups"}, {"frequency_cm-1": 354, "symmetry": "Eg", "relative_intensity": null, "raman_active": true, "kinetic_energy": "O 78%, Mo 22%", "motion": "bends MoO₄ groups"}, {"frequency_cm-1": 357, "symmetry": "Eu (⊥ c)", "relative_intensity": 3, "raman_active": false, "kinetic_energy": "O 66%, Mo 21%", "motion": "bends MoO₄ groups"}, {"frequency_cm-1": 359, "symmetry": "A1g", "relative_intensity": null, "raman_active": true, "kinetic_energy": "O 94%", "motion": "bends MoO₄ groups"}, {"frequency_cm-1": 382, "symmetry": "A2u (∥ c)", "relative_intensity": 10, "raman_active": false, "kinetic_energy": "Sc 51%, O 46%"}, {"frequency_cm-1": 794, "symmetry": "Eu (⊥ c)", "relative_intensity": 100, "raman_active": false, "kinetic_energy": "O 79%, Mo 21%", "motion": "stretches Mo–O antisymmetrically"}, {"frequency_cm-1": 795, "symmetry": "Eg", "relative_intensity": null, "raman_active": true, "kinetic_energy": "O 81%, Mo 19%", "motion": "stretches Mo–O antisymmetrically"}, {"frequency_cm-1": 884, "symmetry": "A2u (∥ c)", "relative_intensity": 29, "raman_active": false, "kinetic_energy": "O 84%, Mo 16%", "motion": "stretches Mo–O antisymmetrically"}, {"frequency_cm-1": 948, "symmetry": "A1g", "relative_intensity": null, "raman_active": true, "kinetic_energy": "O 81%, Mo 19%", "motion": "stretches Mo–O antisymmetrically"}, {"frequency_cm-1": 975, "symmetry": "A2u (∥ c)", "relative_intensity": 0, "raman_active": false, "kinetic_energy": "O 96%", "motion": "stretches Mo–O symmetrically"}, {"frequency_cm-1": 986, "symmetry": "A1g", "relative_intensity": null, "raman_active": true, "kinetic_energy": "O 99%", "motion": "stretches Mo–O symmetrically"}]}, "structure": {"cell": {"a": 5.793, "c": 7.171}, "sites": [["K", "1a", 0, 0, 0], ["Sc", "1b", 0, 0, 0.5], ["Mo", "2d", "1/3", "2/3", 0.2441], ["O", "2d", "1/3", "2/3", 0.0042], ["O", "6i", 0.1652, 0.8348, 0.3232]], "relaxed_in": "r²SCAN", "starting_structure": "a calculated one from the Materials Project"}, "ground_state": {"method": "r²SCAN", "program": "dft", "energy_above_hull_meV_per_atom": 0, "magnetic_order": "none"}, "notes_on_the_results": {"notes": ["The Born charges, as means over directions and each element's atoms, are 1.22 for K, 5.32 for Sc, 4.12 for Mo and −1.85 for O. A line's dipole needn't follow from the mean Born charges, since their principal values run from −4.47 to −0.64 for O."]}, "run_times": {"this_property": ["r²SCAN DFPT Γ-point phonons, permittivity and Born charges with their ground state (12 atoms, 4×4×4 k-mesh, further k-points of its own for the field's response): 20 s on 16 vCPUs (AMD EPYC)."]}}